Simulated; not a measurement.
{"formula": "Ba4As2IBr", "space_group": "P2/m", "property": "Bader charges", "method": {"name": "r²SCAN+rVV10, with Bader's analysis of the density", "program": "our DFT code", "known_error": "In our tests on over 100 crystals, our DFT code's and VASP's mean charges of an element differed by 0.01 e in the median, and by about 0.3 e at most, in perchlorates, where our DFT code's match a calculation with all the electrons."}, "notes": ["A Bader charge is not an oxidation state: in a salt it's usually smaller, and in an alloy it also counts how the atoms share the space.", "Our own script averages the atoms' charges, and gives any maximum of the density on a bond between two like atoms of a non-metal or metalloid to those atoms.", "The values leave out spin–orbit coupling.", "The remaining notes are on the crystal's structure and ground state.", "The gap in r²SCAN+rVV10 is typically 20 to 30% too narrow, by our tests."], "structure": {"cell": {"a": 8.293, "b": 4.787, "c": 8.476, "beta": 109.05}, "sites": [["Ba", "2m", 0.2664, 0, 0.7892], ["Ba", "2n", 0.2413, 0.5, 0.2137], ["As", "1a", 0, 0, 0], ["As", "1e", 0.5, 0.5, 0], ["I", "1f", 0, 0.5, 0.5], ["Br", "1g", 0.5, 0, 0.5]], "relaxed_in": "r²SCAN+rVV10", "starting_structure": "a calculated one from the Alexandria database"}, "values": {"mean_charges_e": {"Ba": 1.36, "As": -1.87, "I": -0.82, "Br": -0.86}, "mean_basin_volumes_Å3": {"Ba": 30.5, "As": 47.7, "I": 54.0, "Br": 46.6}}, "ground_state": {"method": "r²SCAN+rVV10", "program": "our DFT code", "energy_above_hull_meV_per_atom": 7, "magnetic_order": "none"}, "run_times": {"this_property": ["Our DFT code, r²SCAN+rVV10 single point with Bader charges (8 atoms, 120 k-points): 34 s on 4 vCPUs (Intel Xeon)."]}}